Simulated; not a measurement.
{"formula": "V2CoPtH", "space_group": "P4/mmm", "property": "plasma frequency and Fermi velocity", "method": {"name": "r²SCAN", "program": "The DFT code and BoltzTraP2 26.3.1", "known_error": "In our tests on 28 metals, its plasma frequencies missed the measured ones by 13% in the median and were mostly too high, most of all in the magnets Fe and FeSn, at 1.7 and 2.6 times the measured."}, "notes": ["BoltzTraP2 interpolated the bands from 301 irreducible k-points. The sums over the Fermi surface are at 300 K, without spin–orbit coupling, averaged over magnetic domains. The plasma frequency is Drude's, unscreened. All electrons are taken to have one mean free path λ, which isn't calculated. Correlations that make electrons heavier are left out.", "These are the figures of the magnetic order that is given, and can change much with that order.", "The remaining notes are on the crystal's structure and ground state.", "r²SCAN can give a metal moments that are too large, or that the real one lacks, and can choose the wrong order.", "r²SCAN puts the magnetic metals Cr, Fe and Co too low in energy beside many of their compounds, so this crystal's energy above the hull may be too high."], "values": {"plasma_frequency_eV": 4.46, "rms_fermi_velocity_1e5_m_per_s": 4.23, "resistivity_times_mean_free_path_1e-16_ohm_m2": 11.0, "lowest_plasma_frequency_eV": 4.05, "highest_plasma_frequency_eV": 4.65, "resistivity_times_mean_free_path_along_best_axis_1e-16_ohm_m2": 9.86, "resistivity_times_mean_free_path_along_worst_axis_1e-16_ohm_m2": 14.4, "spin_polarisation_of_current_percent": -3}, "structure": {"cell": {"a": 3.788, "c": 3.751}, "sites": [["V", "2e", 0, 0.5, 0.5], ["Co", "1a", 0, 0, 0], ["Pt", "1c", 0.5, 0.5, 0], ["H", "1b", 0, 0, 0.5]], "relaxed_in": "r²SCAN", "starting_structure": "a calculated one from the Open Quantum Materials Database"}, "ground_state": {"method": "r²SCAN", "program": "dft", "energy_above_hull_meV_per_atom": 33, "magnetic_order": "ferrimagnetic"}, "notes_on_the_results": {"notes": ["The plasma frequency is 4.65 eV in the ab plane and 4.05 along c, with a root mean square of 4.46.", "The resistivity times λ is 9.86 × 10⁻¹⁶ Ω m² in the ab plane and 14.4 along c, with a harmonic mean of 11.0.", "The mean plasma frequency is 3.11 eV for the majority spin and 3.20 eV for the minority spin, which add in squares. In these sums the two spins have 0.22 and 0.24 states per eV and atom, with root-mean-square velocities of 4.22 and 4.23 × 10⁵ m/s. With one relaxation time, the current's spin polarisation is 3%, in favour of the minority spin."]}, "run_times": {"this_property": ["r²SCAN single point with band energies, 3 runs (10 atoms, 800 k-points, spin-polarised): from 21 s (bands at 124 k-points) to 32 s (bands at 320 k-points) on 16 vCPUs (Intel Xeon), summing to 76 s.", "BoltzTraP2, band interpolation and Boltzmann transport, 2 runs (10 atoms, 17 bands): 6 s (124 irreducible k-points) and 7 s (301 irreducible k-points) on 4 vCPUs (AMD EPYC).", "Together these used 21 vCPU-minutes."]}}